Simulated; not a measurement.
{"formula": "AgMn2InS4", "space_group": "I-42m", "property": "altermagnetism and spin splitting", "method": {"name": "r²SCAN", "program": "dft", "known_error": "Its classing of a given order agreed with a second analysis for all 137 antiferromagnets in our tests, and r²SCAN overstated the largest splitting by 40% in the one metal that we set against photoemission (Yang et al., arXiv:2405.12575)."}, "notes": ["The remaining notes are on the crystal's structure and ground state.", "r²SCAN can choose the wrong magnetic order, or give one to a crystal that really has none."], "caution": "The crystal's structure or ground state is in some doubt; see the notes after the results.", "values": {"is_altermagnet": true, "largest_spin_moment_within_a_sphere_μB": 4.15, "wave_type": "g", "mean_splitting_in_the_top_1_eV_of_filled_states_eV": 0.028, "mean_splitting_in_the_bottom_1_eV_of_empty_states_eV": 0.004, "largest_splitting_in_those_filled_states_eV": 0.203, "is_clearly_below_other_sorts_of_order": true, "best_other_order_less_best_altermagnet_meV_per_magnetic_atom": 6.2}, "structure": {"cell": {"a": 5.713, "c": 11.222}, "sites": [["Ag", "2a", 0, 0, 0], ["Mn", "4d", 0, 0.5, 0.25], ["In", "2b", 0, 0, 0.5], ["S", "8i", 0.2442, 0.2442, 0.367]], "relaxed_in": "r²SCAN", "starting_structure": "a calculated one from the Alexandria database"}, "ground_state": {"method": "r²SCAN", "program": "dft", "energy_above_hull_meV_per_atom": 3, "magnetic_order": "antiferromagnetic"}, "notes_on_the_results": {"notes": ["In the calculated order, spins are opposed in all of the Mn–Mn pairs at 4.04 Å and in all at 5.61 Å. The real crystal's pattern can be another.", "It is an altermagnet, of g-wave type. No translation or inversion takes one spin's atoms to the other's, but a twofold rotation does. So the two spins' bands are split, with a sign that changes across four surfaces through Γ. Of the orders that were searched, the best that isn't an altermagnet lies 6.2 meV per Mn higher. That compares the best order of each sort on the structure and k-points of the search's rougher runs, and so leaves out what each gains by relaxing. An order that alternates from cell to cell is no altermagnet. For each of the 3 distinct ways to double the cell, the one that is most like this order was also run, with no atom moved from this order's own relaxed structure. The lowest of those, which alternates across the (001) planes, lies 7.1 meV per Mn higher. The energy that is given for the best other order counts the lowest of the doubled cells too.", "The splittings leave out spin–orbit coupling, and are between each band and the same band of the other spin at its k-point. A mean splitting is over a mesh of 1,009 k-points that is skewed to keep off the planes where symmetry allows no splitting. The largest splitting found in the top 1 eV of the filled states is 0.20 eV, between −0.76 and −0.55 eV from the valence top, at a point near k = (0.45, 0.16, 0.01). Bands are paired in order of energy, which understates a splitting where they cross. Here k is in the reciprocal axes of the conventional cell.", "The remaining notes are on the crystal's structure and ground state.", "Without a U, the gap in r²SCAN of a compound with moments on an open d shell can be several times too narrow."]}, "run_times": {"this_property": ["r²SCAN single point with band energies (8 atoms, 200 k-points, bands at 504 k-points, spin-polarised): 40 s on 16 vCPUs (AMD EPYC).", "r²SCAN single point, 3 runs (spin-polarised): from 12 s (8 atoms, 128 k-points) to 27 s (16 atoms, 64 k-points) on 4 vCPUs (AMD EPYC), summing to 64 s.", "r²SCAN single point (16 atoms, 64 k-points, spin-polarised): 17 s on 16 vCPUs (AMD EPYC).", "Together these used 19 vCPU-minutes."]}}